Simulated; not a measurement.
{"formula": "BaPb2BrF5", "space_group": "P4/nmm", "property": "orbital make-up of the electronic states", "method": {"name": "r²SCAN, with Löwdin's projections of the states", "program": "our DFT code", "known_error": "In our tests on 61 crystals, our DFT code and VASP agreed within 0.05 eV on a centre and 1 point on a share nine times in ten, but another choice of orbitals often changes a share by 10 to 60% of itself, and typically moves a centre by 0.1 eV, or by 0.3 for an early metal's d and 0.7 for a metal's p."}, "notes": ["Our DFT code projects the states on free atoms' orbitals, made orthogonal by Löwdin's method, and our own script averages over energy, so counts and shares are approximate.", "A shell's centre is the mean energy of the middle 80% of its filled states, over all its element's atoms, and its marks are the means around their 10% and 90% points. Its count includes its share of the bonds, so a formally empty shell has one too.", "What a shell has below the lowest energy that is counted, as in the 2s bands of N, O and F, is left out, so its count can be short.", "Energies are from the valence-band top, and states are counted down to −12 eV, or −17 for Ba 5p and Pb 6s. A shell may have gaps between its marks, so its centre is a mean and needn't be a level. Weight in a distant band can pull a mark far out, and the centre too.", "The shares of the highest filled and the lowest empty state are means over any states that are degenerate with them. Those within 0.3 eV can differ, since a flatter band nearby can outweigh that state.", "The rest of the states lies in shells that aren't named, such as most elements' outer s, or in no orbital, as between the atoms. Most metals' empty p shells aren't projected on, so their neighbours' counts and shares take in part of that weight.", "The empty d shell of Ba is projected on for the shares, and not for the counts.", "The d shell of Ba is wide enough to take in part of the neighbours' states, so its weight in the filled states can be too high.", "These states are calculated without spin–orbit coupling, which would split Ba 5p, Br 4p and Pb 6p.", "The remaining notes are on the crystal's structure and ground state.", "Without spin–orbit coupling, the gap in r²SCAN of a halide of Tl or Pb is typically about 10% too narrow.", "With spin–orbit coupling a gap in r²SCAN is usually too narrow, so it needn't be nearer the real one than the gap without."], "structure": {"origin_choice": 2, "cell": {"a": 5.954, "c": 9.731}, "sites": [["Ba", "2a", 0.75, 0.25, 0], ["Pb", "2c", 0.25, 0.25, 0.2752], ["Pb", "2c", 0.25, 0.25, 0.6795], ["Br", "2b", 0.75, 0.25, 0.5], ["F", "2c", 0.25, 0.25, 0.0387], ["F", "8j", 0.0156, 0.0156, 0.8137]], "relaxed_in": "r²SCAN", "starting_structure": "a calculated one from the Materials Project"}, "values": {"filled_shells": {"Ba 5p": {"electrons_per_atom": 5.9, "centre_eV": -10.33, "lower_mark_eV": -10.5, "upper_mark_eV": -9.4}, "Pb 6s": {"electrons_per_atom": 1.9, "centre_eV": -5.11, "lower_mark_eV": -7.2, "upper_mark_eV": -0.7}, "Pb 6p": {"electrons_per_atom": 0.8, "centre_eV": -3.13, "lower_mark_eV": -4.3, "upper_mark_eV": -1.0}, "Br 4p": {"electrons_per_atom": 5.5, "centre_eV": -0.7, "lower_mark_eV": -2.1, "upper_mark_eV": -0.2}, "F 2p": {"electrons_per_atom": 5.7, "centre_eV": -3.08, "lower_mark_eV": -4.8, "upper_mark_eV": -1.9}}, "shares_within_0.3_eV_of_the_valence_band_top_percent": {"Br 4p": 69, "Pb 6s": 16, "F 2p": 13, "Pb 6p": 1, "the rest": 1}, "shares_within_0.3_eV_of_the_conduction_band_bottom_percent": {"Pb 6p": 75, "F 2p": 5, "Pb 6s": 4, "Br 4p": 1, "the rest": 14}, "shares_of_the_highest_filled_state_percent": {"Br 4p": 57, "Pb 6s": 24, "F 2p": 18, "the rest": 1}, "shares_of_the_lowest_empty_state_percent": {"Pb 6p": 77, "Pb 6s": 4, "F 2p": 4, "the rest": 16}}, "ground_state": {"method": "r²SCAN", "program": "our DFT code", "energy_above_hull_meV_per_atom": 0, "magnetic_order": "none"}, "notes_on_the_results": {"notes": ["The highest energy at which Ba 5p holds most of the states is −10.12 eV, and the next band begins 2.50 eV above that."]}, "run_times": {"this_property": ["Our DFT code, r²SCAN single point with density of states, 2 runs (18 atoms, 75 k-points, 600-point k-mesh for the density of states): 21 to 35 s each on 16 vCPUs (AMD EPYC).", "Of these, the runs added for the analysis of the shells (methods run: r²SCAN) used 9.3 vCPU-minutes.", "Of these, the runs added for the analysis of the band edges (methods run: r²SCAN) used 5.6 vCPU-minutes.", "A calculation may also rest on runs that weren't added for it."]}}